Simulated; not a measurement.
{"property": "capture of carriers at a defect's level", "host": "SiGe, ordered as zinc blende (the real alloy is random)", "formula": "SiGe", "space_group": "F-43m", "defect": "Cu on a site of Si", "symbol": "Cu_Si", "level": "(-1/-2)", "series": ["Capture at the levels of Cu_Si in SiGe, ordered as zinc blende (the real alloy is random)", "Capture at the (-1/-2) level of Cu_Si in SiGe, ordered as zinc blende (the real alloy is random), alone and with a neighbouring defect", "Capture at the (-1/-2) level of defects on a site of Si in SiGe, ordered as zinc blende (the real alloy is random)", "Capture at the (-1/-2) level of Cu on a group-IV site, in several hosts"], "method": "Every value is calculated by DFT, and not measured, in our plane-wave PAW DFT code. Each is under its method's name: the screened hybrid HSE06; DD-r²SCAN, which is r²SCAN with a share of 1/ε∞ = 0.081 of unscreened exact exchange; the middle-range hybrid HISS; or plain r²SCAN, whose gap is too narrow. The cell has 216 sites, on r²SCAN's lattice, with a shifted 2×2×2 k-mesh and smooth cutoffs centred on 360 eV (HSE06 and HISS) and 450 eV (DD-r²SCAN and r²SCAN). The defect's runs and the band edges take large frozen cores for Ge. Each charge's start came from a search of many sites, shapes and spins in r²SCAN and HSE06. HSE06 relaxed those starts. To find two states that a downhill path joins, one charge's structure is then given the other charge and relaxed. Each method relaxed both states at those spins, and followed each along the line through the minima, with closed shells kept unpolarised. Lower electronic states were searched for at both minima's structures, and not at the other points. The points take a looser SCF tolerance than the default, which moved a test's energy by under 0.2 meV. Where the carrier leaves its orbital on the defect, the difference of the two curves is extended as a straight line. Levels have Kumagai and Oba's correction (Phys. Rev. B 89, 195205), and count from that method's own band edges. Cross-sections follow Alkauskas, Yan and Van de Walle (Phys. Rev. B 90, 075202), on each method's anharmonic curves. All take HSE06's electron–phonon coupling with the bands within 26 meV of the edge, uncorrected for the cell's charge, and a point charge's Sommerfeld factor at HSE06's harmonic mean mass. That analysis is by our own code. There is no spin–orbit coupling, dispersion term, vibrational entropy or narrowing of the gap by vibrations.", "lab_check": {"result": "This kind missed most of the marks that were set before it was compared with measurements. Only its levels passed. The figures are HSE06's, mostly for Si, Ge and GaN, and no gate oxide or silicon nitride was checked.", "levels": "Passed in HSE06 and DD-r²SCAN, and missed in the other two. 55 of 57 were found, and missed by 0.13 eV on average (10% of the gap), and by up to 0.67. DD-r²SCAN's missed by 0.13, HISS's by 0.18 and r²SCAN's by 0.28. Differences within a host missed by 0.14 eV, which is 90% of their mean size, though those over 0.2 eV had the right sign in 93% of pairs. The only three in oxides (Ga₂O₃ and ZnO) were all about 0.4 eV too shallow (34 to 71% of their depth). HSE06's gaps of GaN and AlN are 8% too narrow, and the other hybrids' 5 to 16% too wide. Oxides' gaps may be further off.", "relaxation_energies": "Missed. 20 were too large by 0.17 eV on average (53% of the measured mean), as an offset and not a factor, and the other hybrids' were larger still. In GaN about 0.07 eV of that comes from how the measured ones are defined. Changes within a host were good to 28%, and those over 0.1 eV had the right sign in 96% of pairs. Ten phonon energies were 37% too low, largely as they leave out the ions beyond the cell.", "light": "Missed. All 16 energies were too low, by 0.45 eV on average (17%; DD-r²SCAN's missed by 12% and HISS's by 11%) and by up to 1.3 in ZnO, though changes over 0.2 eV within a host all had the right sign. Ten widths in GaN were within 11% on average, but their order was unreliable.", "cross_sections": "Missed badly. 30 of 44 got a value. The 16 that release under three times their relaxation energy were off by a median factor of 10, and by up to 10⁵. The other 14 were off by a median factor of about 6,000, and by up to 10¹⁰ or more, nearly all too low, as were all 7 at attractive centres.", "barriers": "Missed. The cross-sections' own had a value for only 11, which missed by 0.02 eV on average, or as much as their size. Of the 16 classical barriers on the curves, 8 were under 0.1 eV, and the rest were 0.12 to 2.3 eV. So a high barrier or a small cross-section here doesn't show that the real capture is slow."}, "known_error": "A random sample, of 69 levels of 25 defects, was repeated in HSE06 in a cell about twice as large, at one k-point. In gaps over 2 eV the levels moved by 0.3% of the gap on average, the relaxation energies by 1.5% of their mean and the barriers by 5% of theirs. In narrower gaps those were 1.3%, 7% and 27%, the last mostly in a few cases. Cross-sections typically moved under twofold, but at worst by over 10⁵ (in Ge). By the later, fuller set of those repeats, about one in nine distances between the minima, and one in seven Huang–Rhys factors, moved by 10% or more. Searching 26 crossings in all coordinates changed their barriers by about 20% of their mean, and lowered 5 by over 0.1 eV. In a small cell, VASP's HSE06 repeated 172 sums of the two relaxation energies to 0.3% of their mean in the wider gaps, and to 0.5% in the narrower. In one more it ended in another electronic state, and was 55% higher. A barrier that rests on an extended curve is rough. Searching 47 defects again, with three times the random moves, found a state that was over 0.1 eV lower at 5 of their 154 stable charges (3%), all in oxides.", "definitions": "Q is the mass-weighted distance along the straight line from the higher charge's minimum (x = 0) to the lower's (x = 1). A charge's relaxation energy is its energy at the other's structure above its own minimum. Its phonon energy is from the cell's curvature along Q about that minimum, and its Huang–Rhys factor counts the phonons in its relaxation. A barrier on the curves is the least classical energy at which the two states meet, with the carrier at its band's edge. Tunnelling or a crossing off the line can make a real activation energy far lower, and a repulsive centre's field adds to it. Marcus's is (released − λ)²/4λ, for the mean relaxation energy λ, where the two are within twofold. A capture is inverted if it releases more than the final charge's relaxation energy. Light's energies are vertical ones, between the level and that band's edge. They're given where they lie in the gap and both charges keep the carrier on the defect, and don't show that it glows. A width is at half height, for a Gaussian. It takes one vibration along the line for all those in the cell, and so is narrower than they would give wherever soft and stiff ones both take part. A cross-section is for direct capture by many phonons alone, into one final structure, and is the coefficient over √(3kT/m), with the density-of-states mass. It leaves out capture through excited or hydrogen-like states, other vibrations, Auger capture and light, so a real one can be far larger. The carrier is taken to be in its band, though many oxides trap holes by themselves. A host's atom between the sites, with an empty site beside it, has sometimes just swung aside by about 1 Å, with its bonds whole. A small v is a vacancy.", "notes_with_values_in_HSE06_unless_they_name_another_method": ["Some of these results are doubtful; see the notes after them."], "band_gap_eV": {"HSE06": 1.09, "DD-r²SCAN": 1.1, "HISS": 1.35, "r²SCAN": 0.77}, "level_above_valence_band_eV": {"HSE06": 0.7, "DD-r²SCAN": 0.68, "HISS": 0.82, "r²SCAN": 0.56}, "distance_between_the_minima_u½Å": {"HSE06": 1.76, "DD-r²SCAN": 1.61, "HISS": 1.74, "r²SCAN": 1.48}, "longest_move_of_an_atom_Å": {"HSE06": 0.07, "DD-r²SCAN": 0.07, "HISS": 0.07, "r²SCAN": 0.06}, "states": [{"charge": -1, "net_spin_μB": 0, "structure_in_HSE06": "One Cu lies on a 4-fold site of Si, with 4 Ge at 2.35 Å.", "relaxation_energy_eV": {"HSE06": 0.08, "DD-r²SCAN": 0.07, "HISS": 0.1, "r²SCAN": 0.05}, "phonon_energy_meV": {"HSE06": 15, "DD-r²SCAN": 15, "HISS": 17, "r²SCAN": 14}, "Huang_Rhys_factor": {"HSE06": 5.4, "DD-r²SCAN": 4.6, "HISS": 5.9, "r²SCAN": 3.5}}, {"charge": -2, "net_spin_μB": 1, "structure_in_HSE06": "One Cu lies on a 4-fold site of Si, with 4 Ge at 2.33 Å.", "relaxation_energy_eV": {"HSE06": 0.08, "DD-r²SCAN": 0.07, "HISS": 0.1, "r²SCAN": 0.06}, "phonon_energy_meV": {"HSE06": 16, "DD-r²SCAN": 16, "HISS": 16, "r²SCAN": 15}, "Huang_Rhys_factor": {"HSE06": 5.4, "DD-r²SCAN": 4.8, "HISS": 5.9, "r²SCAN": 3.9}}], "electron_capture": {"reaction": "Cu_Si(-1) + e⁻ → Cu_Si(-2)", "centre": "repulsive", "energy_released_eV": {"HSE06": 0.39, "DD-r²SCAN": 0.42, "HISS": 0.53, "r²SCAN": 0.22}, "barrier_on_the_curves_eV": {"HSE06": 0.31, "DD-r²SCAN": 0.42, "HISS": 0.61, "r²SCAN": 0.1}, "Marcus's_barrier_eV": {"HSE06": 0.28, "DD-r²SCAN": 0.41, "HISS": 0.49, "r²SCAN": 0.13}, "emitted_light_eV": {"HSE06": 0.3, "DD-r²SCAN": 0.34, "HISS": 0.43, "r²SCAN": 0.16}, "its_width_at_0_K_eV": {"HSE06": 0.08, "DD-r²SCAN": 0.08, "HISS": 0.09, "r²SCAN": 0.07}, "absorbed_light_that_frees_the_carrier_eV": {"HSE06": 0.47, "DD-r²SCAN": 0.49, "HISS": 0.63, "r²SCAN": 0.27}, "doubts_on_the_cross_section": "In HSE06 the capture releases over three times its relaxation energy, where one vibration gives far too little, and other routes usually take over.", "direct_multiphonon_cross_section_at_300_K_cm²": {"HSE06": 3.3e-20, "DD-r²SCAN": 2e-21, "HISS": 2.6e-23, "r²SCAN": 8.4e-18}, "its_range_among_the_hybrids_in_decades": 3.1, "in_HSE06": {"coupling_eV_per_u½Å": 0.0064, "coupling_taken_at": "Cu_Si(-2)", "Sommerfeld_factor_at_300_K": 0.045, "coefficient_at_300_K_cm³_per_s": 6.7e-13, "cross_section_cm²": {"150 K": 1.4e-22, "450 K": 5.4e-19}, "its_activation_energy_near_300_K_eV": 0.19}}, "hole_capture": {"reaction": "Cu_Si(-2) + h⁺ → Cu_Si(-1)", "centre": "attractive", "energy_released_eV": {"HSE06": 0.7, "DD-r²SCAN": 0.68, "HISS": 0.82, "r²SCAN": 0.56}, "barrier_on_the_curves_eV": {"HSE06": "not found, as too few points count", "DD-r²SCAN": "not found, as too few points count", "HISS": "not found, as too few points count", "r²SCAN": "not found, as too few points count"}, "Marcus's_barrier_eV": {"HSE06": 1.15, "DD-r²SCAN": 1.28, "HISS": 1.36, "r²SCAN": 1.17}, "emitted_light_eV": {"HSE06": 0.62, "DD-r²SCAN": 0.61, "HISS": 0.72, "r²SCAN": 0.51}, "its_width_at_0_K_eV": {"HSE06": 0.08, "DD-r²SCAN": 0.07, "HISS": 0.09, "r²SCAN": 0.06}, "absorbed_light_that_frees_the_carrier_eV": {"HSE06": 0.79, "DD-r²SCAN": 0.76, "HISS": 0.92, "r²SCAN": 0.61}, "no_cross_section": "The curves give none."}, "agreement_between_methods": {"the_level_lies": {"in the gap's upper half": "HSE06, DD-r²SCAN, HISS and r²SCAN"}, "the_electron's_capture_is": {"inverted": "HSE06, DD-r²SCAN, HISS and r²SCAN"}, "the_hole's_capture_is": {"inverted": "HSE06, DD-r²SCAN, HISS and r²SCAN"}, "range_of_λ_among_the_hybrids_as_percent_of_its_mean": 29}, "atoms_in_HSE06": {"orbital_that_takes_the_carrier": "By Löwdin's projections at x = 0.5 and one k-point, which can make like atoms differ, it has 15% on Ge3 (mostly p), 10% on Ge4 (mostly p), 10% on Ge1 (mostly p), 10% on Cu1 (mostly d) and 7% on Ge2 (mostly p), and 11% on the half of the atoms that is furthest from the defect.", "bonds_and_near_distances_that_change_most_Å_from_-1_to_-2": ["Ge4–Cu1 2.348 → 2.328", "Ge3–Cu1 2.347 → 2.328", "Ge2–Cu1 2.347 → 2.328", "Ge1–Cu1 2.347 → 2.328", "Ge2–Si1 2.421 → 2.403", "Ge3–Si2 2.421 → 2.403"], "columns": "atom | place at x = 0, in Å from the defect's middle | move to x = 1, in Å | moments at x = 0 and 1, in μB", "nearest_atoms": ["Cu1 | 0.00 0.00 0.00 | 0.00 0.00 0.00 | 0.00 0.20", "Ge1 | 1.42 -1.23 1.42 | -0.04 -0.05 -0.04 | 0.00 0.08", "Ge2 | -1.42 1.23 1.41 | 0.04 0.05 -0.04 | 0.00 0.08", "Ge3 | 1.41 1.23 -1.42 | -0.04 0.05 0.04 | 0.00 0.08", "Ge4 | -1.42 -1.22 -1.42 | 0.04 -0.05 0.04 | 0.00 0.08", "Si1 | -0.03 2.70 2.75 | -0.01 0.03 0.01 | 0.00 0.02", "Si2 | 2.75 2.70 -0.03 | 0.01 0.03 -0.01 | 0.00 0.02"]}, "curves_in_HSE06": {"columns": "x | Q in u½Å | the cell's energy in eV above its own minimum, of Cu_Si(-1) | of Cu_Si(-2). Brackets mark a point that the curve leaves out, as one charge's electrons are changing their state there or before it, and a dash one that wasn't obtained.", "points": ["-5.32 | -9.34 | 2.596 | (3.332)", "-3.92 | -6.88 | 1.401 | 2.049", "-2.60 | -4.56 | 0.607 | 1.102", "-1.29 | -2.26 | 0.146 | 0.446", "0.00 | 0.00 | 0.000 | 0.084", "0.25 | 0.44 | 0.005 | 0.047", "0.50 | 0.88 | 0.021 | 0.021", "0.75 | 1.32 | 0.047 | 0.005", "1.00 | 1.76 | 0.082 | 0.000", "2.29 | 4.02 | 0.393 | 0.132", "3.92 | 6.89 | (0.644) | (0.377)", "6.64 | 11.66 | – | (1.738)", "7.72 | 13.56 | – | (2.599)"]}, "host_crystal": {"primitive_cell_Å": ["2.7734 -2.7734 0.0000", "-2.7734 0.0000 -2.7734", "2.7734 2.7734 0.0000"], "supercell_matrix": [[3, 6, 3], [3, 0, 3], [3, 0, -3]], "nearest_image_Å": 16.6, "means_over_directions_in_HSE06": {"optical_permittivity": 12.37, "static_permittivity": 12.4}, "masses_of_one_band_and_valley_in_HSE06": {"electron": {"density_of_states": 0.33, "harmonic_mean": 0.26}, "hole": {"density_of_states": 0.46, "harmonic_mean": 0.16}}}, "notes_on_the_results": {"notes_with_values_in_HSE06_unless_they_name_another_method": ["In the search for starts Cu_Si(-1) had another spin within 0.1 eV, so its spin is undecided."]}, "run_times": ["HSE06 relaxation and search for lower electronic states in our DFT code, 3 runs (216 atoms): 41 to 73 s each on one H100.", "HSE06 in our DFT code: both charges' relaxations, the points of both curves, and the searches for lower electronic states (216 atoms): 615 s on one H100.", "HSE06 relaxation of the perfect supercell, and band edges in the primitive cell, in our DFT code (216 atoms): 20 s on one H200.", "HSE06 electron–phonon couplings with the band edges in our DFT code (216 atoms): 316 s on one H100.", "DD-r²SCAN in our DFT code: both charges' relaxations, the points of both curves, and the searches for lower electronic states (216 atoms): 892 s on one H100.", "DD-r²SCAN relaxation of the perfect supercell, and band edges in the primitive cell, in our DFT code (216 atoms): 24 s on one H200.", "HISS in our DFT code: both charges' relaxations, the points of both curves, and the searches for lower electronic states (216 atoms): 884 s on one H100.", "HISS relaxation of the perfect supercell, and band edges in the primitive cell, in our DFT code (216 atoms): 24 s on one H200.", "r²SCAN in our DFT code: both charges' relaxations, the points of both curves, and the searches for lower electronic states (216 atoms): 9,022 s on 32 vCPUs (Intel Xeon).", "r²SCAN relaxation of the perfect supercell, and band edges in the primitive cell, in our DFT code (216 atoms): 116 s on 32 vCPUs (Intel Xeon)."]}